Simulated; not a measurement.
{"material": "amorphous Sn₄₀In₃₆Si₂₄ oxide", "nominal_atomic_percent": {"In": 12.77, "O": 64.54, "Si": 8.51, "Sn": 14.18}, "how_its_cells_were_made": "The learned potential PET-MAD-S 1.6 cooled 6 melts of about 99 atoms (starting temperature 3500 to 4300 K) at 77 to 95 K/ps, with its pressure corrected to DFT's, to 45% of their starting temperature, and then to 300 K in a few ps. VASP, in r²SCAN+rVV10 without spin, then relaxed each glass's atoms and volume at 0 K. Springs kept the hot anions from pairing. So fast a quench leaves more disorder than a real glass has, and the composition may really crystallise or unmix.", "cell": "Number 3 of 6. One cell's values scatter about the glass's.", "atoms_in_the_cell": {"In": 14, "O": 65, "Si": 8, "Sn": 14}, "structure": {"method": "A learned potential's quench, last relaxed in r²SCAN+rVV10 by our DFT code.", "cubic_cell_side_angstrom": 10.88, "positions_angstrom": {"In": [[4.73, 3.43, 2.66], [1.11, 0.0, 3.27], [4.53, 8.85, 5.53], [5.14, 1.16, 10.85], [7.81, 7.24, 10.32], [0.58, 7.36, 8.71], [4.77, 4.28, 9.95], [10.57, 5.71, 5.37], [8.51, 2.04, 2.12], [3.33, 2.51, 5.42], [5.57, 9.28, 8.82], [9.91, 4.03, 10.61], [5.2, 6.01, 4.46], [8.13, 8.05, 4.97]], "O": [[8.57, 4.03, 1.36], [5.31, 10.57, 1.43], [7.35, 2.36, 6.84], [3.95, 10.5, 9.78], [2.77, 3.54, 9.91], [7.08, 6.7, 1.47], [8.49, 3.68, 9.1], [9.26, 6.72, 4.0], [10.33, 9.06, 7.94], [0.18, 8.91, 3.19], [4.92, 3.91, 4.79], [1.02, 8.69, 10.34], [8.7, 7.25, 6.94], [6.41, 0.31, 5.48], [1.75, 7.19, 1.98], [4.08, 2.77, 0.77], [5.07, 6.11, 10.77], [3.53, 7.24, 4.8], [2.2, 9.7, 4.86], [2.06, 8.74, 7.81], [2.04, 6.13, 9.36], [9.01, 8.66, 0.65], [10.2, 6.29, 1.55], [10.28, 1.52, 3.17], [8.8, 4.63, 6.09], [2.7, 9.88, 2.11], [8.26, 9.66, 6.31], [0.9, 4.23, 0.58], [0.15, 10.59, 1.27], [4.4, 5.09, 8.08], [1.42, 5.78, 4.2], [10.39, 10.75, 5.31], [2.64, 4.04, 2.15], [5.24, 7.64, 7.54], [9.53, 6.18, 9.66], [10.3, 2.42, 5.78], [7.39, 0.72, 10.65], [7.75, 10.7, 2.69], [4.26, 1.62, 3.71], [10.57, 4.06, 3.67], [9.85, 1.91, 0.35], [7.12, 4.85, 3.74], [4.89, 5.54, 2.44], [9.32, 1.03, 7.86], [1.65, 1.79, 0.94], [0.48, 7.75, 5.66], [6.38, 2.14, 2.08], [1.91, 3.23, 6.86], [6.2, 7.83, 4.64], [5.92, 2.63, 9.6], [7.85, 2.08, 4.32], [1.58, 2.0, 4.28], [4.56, 10.16, 7.04], [6.45, 0.33, 8.17], [0.06, 5.59, 7.45], [6.27, 8.68, 10.74], [4.86, 9.87, 3.7], [1.56, 0.38, 7.34], [6.27, 5.51, 6.3], [4.6, 1.9, 6.87], [7.8, 8.84, 8.83], [0.25, 3.34, 8.92], [4.66, 8.01, 1.85], [0.73, 0.66, 9.7], [6.94, 5.92, 8.74]], "Si": [[8.78, 8.77, 7.59], [5.63, 6.07, 7.7], [0.33, 1.02, 0.36], [0.05, 2.56, 4.24], [5.51, 0.62, 6.84], [5.38, 6.64, 1.36], [2.36, 3.25, 0.66], [4.25, 9.53, 2.21]], "Sn": [[8.67, 0.89, 5.84], [1.03, 5.29, 2.3], [6.01, 0.68, 3.49], [8.49, 5.63, 2.51], [7.65, 1.87, 8.86], [1.74, 7.8, 4.01], [8.81, 5.35, 7.93], [0.81, 9.61, 6.36], [0.32, 1.9, 7.6], [7.47, 9.94, 0.86], [2.08, 10.14, 9.23], [7.07, 3.76, 5.42], [1.83, 4.52, 8.37], [0.13, 8.43, 1.25]]}}, "density": {"method": "The volume that VASP's r²SCAN+rVV10 gave after the learned potential's quench.", "known_error": "It was 4% from the measured density (root mean square) in 45 oxide glasses and dense films.", "g_per_cm3": 5.85}, "thermal_conductivity": {"method": "Calculated by the harmonic theory of Allen and Feldman, in r²SCAN+rVV10 without spin, by our plane-wave PAW DFT code. That relaxed the cell's atoms again at its volume, to 0.003 eV/Å, and found its force constants by perturbation theory, at 500 eV and Γ. They were interpolated to 4×4×4 wavevectors, with the long-ranged forces of the Born charges. A mode's diffusivity sums its couplings to the others by the heat flux, and we gave that sum's delta function a Gaussian's standard deviation of 1.2 meV, which is four spacings of the lower half of the modes. The modes have Bose–Einstein statistics, and the structure is frozen at every temperature. Anharmonicity, the long free paths of sound waves, any electrons' heat and a film's interfaces are left out.", "known_error": "It usually reads low, and it failed its check on films. For about 55 bulk oxide glasses at room temperature, it gave a median 0.8 of the measured value, and 0.65 to 1.1 for eight in ten. About a quarter of those were measured as diffusivities, which we multiplied by our own heat capacities. For 19 oxide and nitride films the median was 0.8 too, but that range was 0.5 to 1.6, and it predicted the changes between one laboratory's films no better than assuming none. In–Zn and In–Ga–Zn oxides read 0.45 to 0.75, and no oxide of Hf or Zr could be checked. Other temperatures are nearly unchecked, and the cold values can be much lower still, as Si₃N₄'s was at 100 K.", "at_300_k_w_per_m_k": 0.671, "along_x_y_and_z_at_300_k_w_per_m_k": [0.623, 0.683, 0.708], "by_temperature_w_per_m_k": {"100 K": 0.369, "150 K": 0.49, "200 K": 0.573, "250 K": 0.63, "300 K": 0.671, "400 K": 0.722, "500 K": 0.75, "600 K": 0.767}}, "dielectric_response": {"method": "Perturbation theory in r²SCAN+rVV10 by our DFT code, on a shifted 2×2×2 mesh, with the ions' part from the harmonic modes at Γ. One soft mode can dominate that part in a cell.", "known_error": "These weren't themselves checked against measurements. In 356 oxide cells both constants were a median 2% above those of a method in VASP, whose static constant erred by about 25% against measured oxides. That one was 1.6 to 1.8 times too high for five of nine films with much La or Zr, and only 0.4 to 0.6 of the four highest measured constants, those of Nb₂O₅, SrTa₂O₆, LaLuO₃ and a bismuth borate.", "electronic_dielectric_constant": 3.86, "static_dielectric_constant": 13.6, "mean_born_charges_e": {"In": 3.33, "O": -1.99, "Si": 3.36, "Sn": 3.99}}, "run_times": ["r²SCAN+rVV10 relaxation, perturbation theory with a field and Allen–Feldman sums in our DFT code (101 atoms): 658 s on 16 vCPUs (AMD EPYC)."]}